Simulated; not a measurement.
{"material": "amorphous SiO₂/largely crystalline HfO₂ with an oxide layer of 50% Ag and 50% Tl", "family": "dipole layers between amorphous silica and largely crystalline hafnia", "design": {"dopant": "Ag", "codopant": "Tl", "share": 50}, "added_cations_1e14_per_cm2": {"Ag": 3.63, "Tl": 3.63}, "method": "Learned potentials made this structure. NEP89 quenched the two films, and PET-MAD relaxed them, and then, with every mass set to 25 u, melted the middle of the stack at 5000 K, held it at 3200 K for 4.5 ps, cooled it to 1400 K in 9 ps and then to 100 K, and relaxed it. r²SCAN at 500 eV (PAW, Γ point, dipole correction) then relaxed it for up to 12 steps, towards 0.12 eV/Å. Atoms tagged 0 stayed where the potentials put them, and those tagged 2 moved as one body. The undoped stacks' and crystalline oxides' values were calculated beforehand in the DFT code, with the same PAW files. A threshold shift is the vacuum step of a blank, which is the same stack with a layer of HfO₂, less this stack's.", "check_against_measurements": "This method missed its check: for six elements, differences between mean shifts were 0.32 V off, where 0.25 was allowed and predicting no change gives 0.44. That supports a large change's direction, and not its size. The other quantities are unchecked. No measured shift was compared for Ag. No measured shift was compared for Tl.", "limits": "There is no silicon channel, gate metal or fixed charge, and the layer was put at the interface by hand. The potentials have no explicit long-range electrostatics. PET-MAD's energies favour large dipoles more than r²SCAN's do, so it probably exaggerates differences between layers. The slab's free faces can set its gap. The melt's height is fixed by an assumed volume for each oxide, which the added thickness mostly repeats.", "note": "This is one small glass. Its step scatters from glass to glass by 0.6 to 1.2 V, depending on the layer, so only the mean of many is a prediction. A state's shares are as the DFT code divides it among the atoms, and another division would give other shares.", "zero_of_the_shifts": "The blank only adds HfO₂ to HfO₂, which should shift nothing, yet its vacuum step lies 0.26 ± 0.05 V from that of the stack with no layer, for an unknown cause. So the zero of these shifts is unsure by about that much, and those from the blank were mostly more negative than the measured ones.", "threshold_shift_of_all_cells_V": {"mean": -0.949, "standard_error": 0.081, "cells": 123, "mean_from_the_stack_with_no_layer": -0.672}, "r2SCAN": {"vacuum_step_hafnia_less_silica_eV": -0.025, "slab_gap_eV": 2.521, "highest_filled_state_shares": {"O": 0.52, "Si": 0.01, "Hf": 0.02, "Tl": 0.01, "Ag": 0.44}, "lowest_empty_state_shares": {"O": 0.33, "Si": 0.02, "Hf": 0.04, "Tl": 0.31, "Ag": 0.3}, "threshold_shift_V": -1.341, "largest_force_left_eV_per_angstrom": 0.202, "dopants": {"Ag": {"effective_coordination_number": 2.83, "oxygen_bond_angstrom": 2.203, "share_of_its_oxygens_on_Si": 0.5, "share_of_its_oxygens_on_Hf": 0.6}, "Tl": {"effective_coordination_number": 4.29, "oxygen_bond_angstrom": 2.713, "share_of_its_oxygens_on_Si": 0.63, "share_of_its_oxygens_on_Hf": 0.42}}, "Si_O_Si_bridges": 45, "oxygens_on_one_Si": 6, "O_O_bonds": 0}, "structure_from_the_learned_potentials": {"cell_angstrom": [10.5, 10.5, 29.0], "elements": "O O O O O Si Si O Si Si Si Si O O O O O O Si O O O Si O Si Si O Si Si O O O O O O Si O O O O Si O O O O Si Si Si O O O Si Si Si O O O O O O O Si O O O Si O O Si Si O O Hf O O O Hf Hf O O O O Hf O O Hf O O Hf O Hf O O O Hf O O O O O Hf Hf O O O O O O O Hf O O O O O O O Hf Hf Hf Hf O O O O O Hf O O Hf Hf O O Hf Hf O O Hf Hf O Hf Hf O O O Tl O Tl Tl O Ag O Ag Tl Ag Ag", "tags": "000111011101001011000011101100111010001100010100101011000010011110001111122112112121112111222211122221122222211211121122211122222212112112111221111111111111", "positions_angstrom": [[0.65, 7.372, 8.946], [7.923, 1.244, 9.175], [8.606, 9.774, 6.162], [2.642, 4.042, 13.767], [2.931, 0.235, 11.202], [8.137, 6.555, 10.234], [7.054, 9.508, 6.605], [7.09, 6.209, 11.429], [8.031, 2.826, 9.527], [7.121, 5.195, 12.723], [3.577, 5.791, 7.537], [4.339, 7.964, 12.43], [9.646, 9.429, 8.47], [1.666, 3.479, 5.61], [8.927, 7.963, 10.444], [0.365, 2.667, 7.708], [0.362, 4.19, 12.398], [2.197, 5.586, 11.524], [6.63, 6.561, 7.34], [2.725, 1.775, 7.232], [2.504, 6.864, 6.938], [7.392, 6.573, 8.785], [2.109, 7.595, 14.519], [0.552, 1.186, 11.787], [5.401, 3.331, 11.426], [6.426, 0.661, 8.913], [5.49, 0.356, 10.142], [9.562, 4.225, 11.466], [10.016, 9.482, 6.902], [9.395, 3.806, 5.838], [9.316, 2.948, 10.497], [9.339, 5.464, 10.432], [4.903, 9.499, 12.186], [0.58, 0.2, 6.719], [6.662, 3.15, 10.388], [1.262, 1.297, 7.722], [8.175, 3.65, 8.15], [7.003, 2.709, 5.911], [5.86, 4.182, 12.728], [4.224, 7.021, 11.05], [0.353, 3.848, 6.562], [1.536, 0.612, 9.15], [5.041, 6.431, 7.629], [0.985, 8.691, 14.849], [3.737, 4.37, 6.791], [6.746, 7.509, 14.331], [5.783, 1.675, 6.22], [3.136, 2.977, 6.226], [8.401, 4.219, 12.591], [4.432, 2.27, 5.493], [3.01, 7.29, 15.824], [7.929, 3.869, 6.564], [3.448, 5.635, 10.53], [1.366, 0.303, 10.758], [6.676, 9.743, 8.178], [6.801, 7.912, 6.435], [5.627, 1.62, 7.855], [6.175, 0.134, 5.779], [7.329, 5.958, 14.122], [0.434, 5.36, 7.178], [0.163, 8.031, 6.485], [10.251, 8.512, 9.657], [0.622, 9.322, 10.743], [4.83, 1.88, 12.0], [6.727, 7.795, 15.896], [0.928, 6.899, 7.391], [2.892, 5.455, 8.969], [7.207, 5.324, 6.453], [4.503, 0.359, 11.4], [1.68, 5.007, 12.941], [4.318, 4.258, 10.686], [1.284, 6.245, 13.943], [10.276, 2.407, 17.945], [1.518, 0.057, 21.494], [10.263, 8.162, 23.504], [6.773, 6.462, 19.75], [6.703, 7.709, 17.959], [3.266, 1.474, 21.977], [10.245, 6.445, 19.871], [5.342, 7.324, 13.51], [6.767, 0.104, 23.449], [8.622, 8.954, 17.726], [10.264, 6.722, 21.98], [3.236, 9.159, 19.513], [5.022, 3.649, 17.833], [8.514, 5.065, 19.331], [5.014, 7.837, 21.69], [1.417, 8.911, 17.781], [1.519, 10.282, 19.367], [5.031, 1.186, 17.894], [5.015, 9.31, 23.079], [8.526, 5.309, 21.494], [3.265, 0.105, 23.45], [8.512, 7.835, 21.692], [3.322, 2.469, 18.31], [1.644, 1.177, 17.887], [1.683, 3.668, 17.71], [6.761, 8.163, 23.507], [5.015, 2.588, 21.687], [6.766, 5.353, 23.449], [5.015, 4.06, 23.077], [1.524, 5.054, 19.346], [5.004, 6.411, 17.827], [10.268, 5.354, 23.454], [3.265, 5.355, 23.452], [3.266, 8.165, 23.504], [8.526, 0.057, 21.494], [1.517, 5.307, 21.495], [10.267, 0.103, 23.452], [10.259, 7.728, 18.275], [10.272, 1.2, 19.73], [8.515, 2.586, 21.692], [3.244, 6.465, 19.73], [10.256, 9.152, 19.713], [1.369, 6.396, 17.857], [1.514, 7.835, 21.693], [6.776, 9.177, 19.465], [3.252, 7.692, 17.939], [3.264, 6.725, 21.979], [6.763, 6.724, 21.98], [1.515, 9.31, 23.079], [4.961, 8.898, 17.743], [6.768, 3.933, 19.691], [10.319, 2.148, 15.918], [5.02, 0.061, 21.494], [10.267, 2.913, 23.501], [8.516, 9.309, 23.079], [6.763, 2.914, 23.503], [1.518, 2.586, 21.69], [1.518, 4.059, 23.079], [8.525, 10.295, 19.367], [3.267, 2.913, 23.504], [6.773, 1.199, 19.869], [5.016, 5.118, 19.352], [6.764, 1.476, 21.978], [10.283, 3.938, 19.398], [8.406, 3.656, 17.732], [8.518, 4.059, 23.079], [4.996, 10.238, 19.323], [3.284, 1.185, 19.872], [6.739, 2.492, 18.308], [10.266, 1.472, 21.977], [5.016, 5.31, 21.493], [3.276, 3.921, 19.698], [8.594, 6.421, 17.823], [3.178, 1.918, 14.442], [2.922, 8.088, 13.179], [9.402, 4.926, 15.638], [7.834, 10.472, 15.719], [8.428, 1.182, 17.889], [9.602, 8.549, 14.123], [7.655, 8.567, 13.523], [2.528, 4.857, 15.989], [8.575, 0.065, 11.966], [0.219, 1.803, 13.833], [0.669, 0.051, 15.934]]}, "structure_after_r2SCAN": {"cell_angstrom": [10.5, 10.5, 29.0], "elements": "O O O O O Si Si O Si Si Si Si O O O O O O Si O O O Si O Si Si O Si Si O O O O O O Si O O O O Si O O O O Si Si Si O O O Si Si Si O O O O O O O Si O O O Si O O Si Si O O Hf O O O Hf Hf O O O O Hf O O Hf O O Hf O Hf O O O Hf O O O O O Hf Hf O O O O O O O Hf O O O O O O O Hf Hf Hf Hf O O O O O Hf O O Hf Hf O O Hf Hf O O Hf Hf O Hf Hf O O O Tl O Tl Tl O Ag O Ag Tl Ag Ag", "tags": "000111011101001011000011101100111010001100010100101011000010011110001111122112112121112111222211122221122222211211121122211122222212112112111221111111111111", "positions_angstrom": [[0.65, 7.372, 8.946], [7.923, 1.244, 9.175], [8.606, 9.774, 6.162], [2.686, 4.136, 13.781], [2.903, 0.266, 11.208], [8.146, 6.539, 10.225], [7.054, 9.508, 6.605], [7.082, 6.155, 11.387], [8.035, 2.823, 9.525], [7.134, 5.179, 12.708], [3.577, 5.791, 7.537], [4.265, 7.957, 12.269], [9.646, 9.429, 8.47], [1.666, 3.479, 5.61], [8.918, 7.957, 10.436], [0.365, 2.667, 7.708], [0.434, 4.13, 12.311], [2.255, 5.58, 11.508], [6.63, 6.561, 7.34], [2.725, 1.775, 7.232], [2.504, 6.864, 6.938], [7.392, 6.573, 8.785], [1.93, 7.683, 14.232], [0.514, 1.202, 11.745], [5.414, 3.318, 11.412], [6.426, 0.661, 8.913], [5.449, 0.355, 10.104], [9.6, 4.23, 11.441], [10.016, 9.482, 6.902], [9.395, 3.806, 5.838], [9.313, 2.957, 10.488], [9.366, 5.471, 10.413], [4.882, 9.481, 12.117], [0.58, 0.2, 6.719], [6.666, 3.143, 10.369], [1.262, 1.297, 7.722], [8.175, 3.65, 8.15], [7.003, 2.709, 5.911], [5.909, 4.124, 12.724], [4.22, 7.055, 10.871], [0.353, 3.848, 6.562], [1.536, 0.612, 9.15], [5.041, 6.431, 7.629], [0.827, 8.833, 14.393], [3.737, 4.37, 6.791], [6.577, 7.513, 14.144], [5.783, 1.675, 6.22], [3.136, 2.977, 6.226], [8.468, 4.273, 12.6], [4.432, 2.27, 5.493], [2.783, 7.464, 15.568], [7.929, 3.869, 6.564], [3.473, 5.628, 10.494], [1.339, 0.304, 10.753], [6.676, 9.743, 8.178], [6.801, 7.912, 6.435], [5.627, 1.62, 7.855], [6.175, 0.134, 5.779], [7.238, 5.982, 14.094], [0.434, 5.36, 7.178], [0.163, 8.031, 6.485], [10.248, 8.509, 9.66], [0.631, 9.314, 10.73], [4.833, 1.873, 11.966], [6.398, 7.974, 15.637], [0.928, 6.899, 7.391], [2.892, 5.455, 8.969], [7.207, 5.324, 6.453], [4.479, 0.361, 11.373], [1.686, 5.013, 12.901], [4.359, 4.266, 10.663], [1.141, 6.295, 13.755], [9.836, 2.524, 17.647], [1.086, 0.14, 21.147], [9.831, 8.245, 23.157], [6.328, 6.548, 19.417], [6.305, 7.814, 17.665], [2.834, 1.556, 21.63], [9.82, 6.524, 19.53], [5.191, 7.202, 13.339], [6.335, 0.186, 23.101], [8.249, 9.081, 17.392], [9.832, 6.805, 21.633], [2.812, 9.264, 19.203], [4.57, 3.769, 17.423], [8.074, 5.154, 18.995], [4.582, 7.919, 21.343], [1.009, 8.994, 17.455], [1.096, 10.369, 19.045], [4.592, 1.293, 17.544], [4.583, 9.392, 22.732], [8.094, 5.391, 21.147], [2.833, 0.187, 23.103], [8.08, 7.917, 21.345], [2.868, 2.572, 17.965], [1.228, 1.238, 17.519], [1.217, 3.73, 17.415], [6.329, 8.245, 23.16], [4.583, 2.671, 21.34], [6.334, 5.436, 23.102], [4.583, 4.142, 22.73], [1.087, 5.136, 18.996], [4.613, 6.478, 17.453], [9.836, 5.436, 23.107], [2.833, 5.437, 23.105], [2.834, 8.247, 23.157], [8.094, 0.139, 21.147], [1.085, 5.389, 21.148], [9.835, 0.185, 23.105], [9.84, 7.815, 17.96], [9.85, 1.288, 19.368], [8.083, 2.668, 21.345], [2.841, 6.553, 19.383], [9.845, 9.24, 19.393], [0.946, 6.487, 17.52], [1.082, 7.918, 21.346], [6.373, 9.275, 19.142], [2.836, 7.806, 17.66], [2.832, 6.807, 21.632], [6.331, 6.806, 21.633], [1.083, 9.392, 22.732], [4.548, 8.984, 17.46], [6.306, 4.018, 19.328], [9.831, 2.248, 15.626], [4.588, 0.144, 21.146], [9.835, 2.995, 23.154], [8.084, 9.391, 22.732], [6.331, 2.996, 23.156], [1.086, 2.668, 21.343], [1.086, 4.141, 22.732], [8.105, 10.385, 19.032], [2.835, 2.996, 23.156], [6.33, 1.292, 19.514], [4.587, 5.209, 19.018], [6.332, 1.558, 21.631], [9.837, 4.037, 19.088], [7.988, 3.749, 17.415], [8.086, 4.141, 22.731], [4.581, 10.351, 18.989], [2.839, 1.284, 19.515], [6.302, 2.588, 17.95], [9.834, 1.555, 21.63], [4.584, 5.392, 21.146], [2.864, 4.014, 19.342], [8.165, 6.537, 17.517], [2.862, 1.841, 14.269], [2.808, 8.098, 12.913], [9.552, 5.033, 15.474], [7.8, 10.69, 15.392], [7.953, 1.267, 17.542], [9.421, 8.504, 13.851], [7.483, 8.488, 13.243], [3.529, 5.087, 15.688], [8.344, 0.039, 11.94], [-0.095, 1.804, 13.682], [0.724, 0.082, 15.642]]}, "run_times": ["melt and quench of 2 cells with the learned potential PET-MAD, 64 runs (156 atoms): 1,989 to 6,281 s each on 4 vCPUs (AMD EPYC, Intel Xeon).", "r²SCAN relaxation, 124 runs (156 atoms): 122 to 889 s each on 16 vCPUs (AMD EPYC, Intel Xeon).", "HSE06 single point, 4 runs (156 atoms): 450 to 810 s each on 16 vCPUs (AMD EPYC, Intel Xeon)."]}